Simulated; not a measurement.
{"formula": "LiO2", "space_group": "Pnnm", "property": "band gap and magnetic moments under pressure", "method": {"name": "r²SCAN, from cells of slightly less and more volume with the shape and atoms relaxed, at 0 K", "program": "dft", "known_error": "In our tests of r²SCAN on nine mostly stiff crystals without moments, the gap's dE/d ln V was on average 1.0 eV from the measured one and its dE/dP 7 meV per GPa, though a soft crystal's error per GPa can be many times that, and those tests say nothing of a magnet's slopes."}, "notes": ["The remaining notes are on the crystal's structure and ground state.", "r²SCAN can choose the wrong magnetic order, or give one to a crystal that really has none."], "caution": "Some of these results are doubtful; see the notes after them.", "structure": {"cell": {"a": 4.052, "b": 4.835, "c": 2.741}, "sites": [["Li", "2a", 0, 0, 0], ["O", "4g", 0.1218, 0.4087, 0]], "relaxed_in": "r²SCAN", "starting_structure": "a calculated one from the Alexandria database"}, "values": {"gap_slope_with_pressure_meV_per_GPa": -27.4, "gap_slope_with_log_volume_eV": 1.36, "least_direct_gap_slope_with_log_volume_eV": 0.85, "log_moment_slope_with_log_volume": 0.92, "hydrostatic_bulk_modulus_GPa": 49.6}, "ground_state": {"method": "r²SCAN", "program": "dft", "energy_above_hull_meV_per_atom": 40, "band_gap_eV": 0.39, "magnetic_order": "antiferromagnetic"}, "notes_on_the_results": {"notes": ["With 1% less and more volume (steps of 0.01 in ln V), and the shape and atoms relaxed, in the same magnetic order, the pressure changes by +0.51 and −0.48 GPa, which is a bulk modulus of 49.6 GPa. Each 1% of volume changes a by 0.18%, b by 0.21% and c by 0.62%.", "The r²SCAN gap changes by −14 meV when squeezed and by +13 meV when stretched, so dE/d ln V is 1.36 eV and dE/dP is −27.4 meV per GPa.", "The least direct gap changes by −9 meV when squeezed and by +8 meV when stretched, so its dE/d ln V is 0.85 eV and its dE/dP is −17.1 meV per GPa.", "The integral of the spin density's size, which is 0.30 μB per atom, changes by −0.94% when squeezed and by +0.90% when stretched, so d ln m/d ln V is 0.92.", "A slope of under 1 eV in the volume is within the method's error, so even its sign is unsure.", "The remaining notes are on the crystal's structure and ground state.", "In r²SCAN, a gap as narrow as this crystal's is often half the real one, or less."]}, "run_times": {"this_property": ["r²SCAN relaxation in a fixed cell, 7 runs (12 atoms, 352 k-points, spin-polarised): from 7 s (1 step) to 12 s (4 steps) on 16 vCPUs (AMD EPYC), summing to 67 s.", "r²SCAN single point with band energies, 3 runs (12 atoms, 352 k-points, bands at 84 k-points, spin-polarised): 7 to 9 s each on 16 vCPUs (AMD EPYC), summing to 24 s.", "Together these used 24 vCPU-minutes."]}}